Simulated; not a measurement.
{"formula": "RbLi6NpO6", "space_group": "R-3m", "property": "Mössbauer parameters", "of": {"nucleus": "237Np"}, "method": {"name": "r²SCAN", "program": "dft", "known_error": "In our tests its isomer shifts missed 6 measured ones by 6 mm/s on average, of a range of 92."}, "notes": ["The parameters are for atoms at rest. They are calculated with harder PAW data than usual. Velocities are for the γ ray of 59.54 keV. They are calculated without the U, on the structure and in the magnetic order that r²SCAN+U gave. The coupling is eQVzz, for the ground level's tabulated quadrupole moment Q of +3886 mb (Stone, IAEA, INDC(NDS)-0833, 2021).", "The isomer shift is against NpAl₂, from the density at the nucleus by a straight line that is fitted to the measured shifts of 6 sites. So few sites, of which only one is in a metal, make the known error itself unsure. The one of Np(VI) was missed by 16 mm/s when it was left out of the fit. We haven't compared this nucleus's calculated couplings with measured ones.", "Spin–orbit coupling is left out, which can move the gradients at and beside Np. In our tests it moved some heavy elements' by next to nothing, and Bi's in Bi₂Se₃ by over half.", "The gradients are those of the magnetic state, whose order, uneven filling of the orbitals or slight distortion can give a site a gradient or an asymmetry that the structure's symmetry forbids.", "The remaining notes are on the crystal's structure and ground state.", "The ground state's moments on neptunium are the spins alone, without the orbital moments that spin–orbit coupling brings. The real moments on neptunium, and their order, may be quite different, or they may vanish.", "With spin–orbit coupling a gap in r²SCAN+U is usually too narrow, so it needn't be nearer the real one than the gap without.", "r²SCAN+U can choose the wrong magnetic order, or give one to a crystal that really has none."], "caution": "The crystal's structure or ground state is in some doubt; see the notes after the results.", "structure": {"cell": {"a": 8.516, "c": 7.397}, "sites": [["Rb", "3a", 0, 0, 0], ["Li", "18g", 0.3477, 0, 0.5], ["Np", "3b", 0, 0, 0.5], ["O", "18h", 0.1259, 0.8741, 0.6509]], "relaxed_in": "r²SCAN+U (U = 1 eV on Np)", "starting_structure": "a guess, made by putting other elements into another crystal's structure, and relaxing or resizing it with learned potentials"}, "values": {"sites": {"Np": {"isomer_shift_mm_per_s": -38, "quadrupole_coupling_mm_per_s": null}}}, "ground_state": {"method": "r²SCAN+U", "program": "dft", "energy_above_hull_meV_per_atom": 0, "magnetic_order": "ferromagnetic", "kind_of_order_is_decided_in_this_method": false}, "notes_on_the_results": {"notes": ["At Np the calculation gives a quadrupole coupling eQVzz of +83.15 mm/s, from Vzz = +42.5 along c and η = 0.24, with Vzz in 10²¹ V/m².", "No quadrupole coupling is given as a value, since the f shell may be partly filled, and this calculation can't be relied on for which of its orbitals are filled.", "No hyperfine field is given, since at Np it usually comes mostly from the 5f electrons' orbital moment, which needs spin–orbit coupling.", "The remaining notes are on the crystal's structure and ground state.", "The magnetic order is undecided, since the lowest states are too close to rank with confidence.", "The gap depends on the order: in r²SCAN+U and on the same k-points, another state, with opposed spins and no net moment, has a gap that is 0.11 eV wider.", "An order of the f orbitals strains the crystal by up to 0.4% and shifts atoms by up to 0.01 Å, which is averaged out in the structure that is given.", "The electrons with a U may settle in several states, and this is the lowest that a search found in this cell."]}, "run_times": {"this_property": ["r²SCAN single point (14 atoms, 63 k-points, spin-polarised): 35 s on 4 vCPUs (Intel Xeon).", "r²SCAN single point (14 atoms, 240 k-points, spin-polarised): 28 s on 16 vCPUs (Intel Xeon).", "r²SCAN single point with electric field gradients (14 atoms, 240 k-points, spin-polarised, 800 eV cutoff): 57 s on 16 vCPUs (Intel Xeon).", "Together these used 25 vCPU-minutes."]}}